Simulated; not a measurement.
{"formula": "Ba4IrO6", "space_group": "R-3c", "property": "refractive index and optical absorption", "method": {"name": "r²SCAN by independent particles, moved to HSE06's gap, without excitons, local fields, phonons or spin–orbit coupling", "program": "dft", "known_error": "We have no test on magnets, and in our tests on 54 other crystals with direct gaps over 1.2 eV, it missed the refractive index measured below the gap by 3% on average."}, "notes": ["Spin–orbit coupling, which is left out, may change the gap and this spectrum.", "The onsets share the error of HSE06's gap. In our one test on a magnet of a 4d or 5d metal HSE06's gap was about 2 eV wider than the measured one, and in 44 magnetic insulators of 3d metals it missed by 0.7 eV on average.", "The remaining notes are on the crystal's structure and ground state.", "The ground state's band edges weren't searched for again with spin–orbit coupling, so its gap with that may be too wide. The ground state's two gaps alone don't show whether spin–orbit coupling has inverted the bands.", "The magnetic orders were compared without spin–orbit coupling, which is strong on Ir, and can change which is lowest.", "r²SCAN can choose the wrong magnetic order, or give one to a crystal that really has none."], "caution": "Some of these results are doubtful; see the notes after them.", "values": {"refractive_index_at_long_wavelengths": 2.22, "electronic_permittivity": 4.91, "refractive_index_at_589_nm": 1.97, "refractive_index_at_589_nm_by_polarisation": {"across c": 1.92, "along c": 2.06}, "birefringence_at_long_wavelengths": 0.113, "birefringence_at_589_nm": 0.305, "abbe_number": null, "onset_of_direct_absorption_at_1_per_μm_eV": 1.57, "onset_above_band_gap_eV": 0.01, "onset_of_direct_absorption_at_10_per_μm_eV": 1.61, "direct_absorption_at_589_nm_per_μm": 3.2, "efficiency_of_an_ideal_solar_cell_0.5_μm_thick_by_direct_absorption_percent": 21.3}, "structure": {"cell": {"a": 10.257, "c": 12.625}, "sites": [["Ba", "6a", 0, 0, 0.25], ["Ba", "18e", 0.3674, 0, 0.25], ["Ir", "6b", 0, 0, 0], ["O", "36f", 0.0219, 0.1764, 0.4065]], "relaxed_in": "r²SCAN", "starting_structure": "a calculated one from the Materials Project"}, "ground_state": {"method": "r²SCAN", "program": "dft", "energy_above_hull_meV_per_atom": 0, "magnetic_order": "antiferromagnetic"}, "notes_on_the_results": {"notes": ["Every transition is moved up by 1.20 eV, which makes the least direct gap 1.57 eV, as in HSE06. That is also its band gap, to within 0.02 eV.", "The transition across r²SCAN's least direct gap is forbidden or nearly so: its Kane energy 2|p|²/m is under 0.01 eV. No transition at that point up to 3.0 eV higher has a mean Kane energy of 1 eV. But absorption is strong just above that gap, so the transition across the least direct gap doesn't describe the edge.", "The polarisations' onsets lie close together: their spread, from where one reaches 1 per μm to where all do, is 0.04 eV.", "Up to 9 eV, the mean ε₂, smoothed, has 6 peaks, of which the lowest in energy and the most prominent are 3.1 at 1.7 eV, 2.1 at 3.7 eV, 4.9 at 6.9 eV and 5.9 at 8.0 eV.", "Light of 589 nm lies above the direct gap, so the index there is the real part of a complex one, which we haven't tested and which can change fast with the wavelength. The mean index rises by 0.2288 from 656 to 486 nm, for an Abbe number of 4.2, which doesn't count, since the crystal absorbs at or near those wavelengths.", "Sunlight (AM1.5G) offers 26.9 mA/cm² above the band gap of 1.56 eV, of which a film 500 nm thick on a mirror, with no reflection at its front, absorbs 18.5. With only the radiative loss of a perfect absorber with that gap, a film's efficiency would be 21.3%. That is as uncertain as the absorption near the edge.", "The shift exceeds the gap that it corrects, so the strength of the absorption near the edge is uncertain. Where that absorption is strong, the index is uncertain too, even at long wavelengths. In a magnet one shift for all transitions is crude, and those within an ion's own shell, which colour many such crystals, are missing. Its magnetic order, with its orbitals, has less symmetry than the given structure, and so adds to any difference between polarisations. Domains, or warmth, would average that part out. If p, d or f levels of Ir form a band edge, spin–orbit coupling mixes them, which can brighten a weak or forbidden transition, though not one that parity forbids.", "The order of its spins splits polarisations that the given structure makes alike, so the spread of the onsets is unsure, and the birefringence may owe something to that order.", "HSE06 can hold up moments and open a false gap in a compound of a 4d or 5d metal that is really a metal, as many ruthenates and molybdates are.", "The remaining notes are on the crystal's structure and ground state.", "A distortion to a lower symmetry strains the crystal by up to 0.7% and shifts atoms by up to 0.04 Å, which is averaged out in the structure that is given.", "Without a U, the gap in r²SCAN of a compound with moments on an open d shell can be several times too narrow."]}, "run_times": {"this_property": ["HSE06 single point with band energies (44 atoms, 12 k-points, bands at 4 k-points, spin-polarised): 15 min on 32 vCPUs (Intel Xeon).", "r²SCAN single point with independent-particle optics, 2 runs (44 atoms, 54 k-points, spin-polarised): 1.9 min (1 k-point for the optics, 152 empty bands) and 80 min (253 empty bands) on 16 vCPUs (AMD EPYC).", "Together these used 30 vCPU-hours."]}}